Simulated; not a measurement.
{"formula": "CuZnAl", "space_group": "P2_1/m", "property": "optical response and colour of a metal", "method": {"name": "r²SCAN", "program": "dft", "known_error": "In our tests on 21 metals, its reflectance near 633 nm missed the measured one by 4 percentage points in the median, but by 19 to 28 in copper, TiN and AuAl₂, and in an earlier test by 38 in VN."}, "notes": ["The spectrum is that of independent particles, without local fields or spin–orbit coupling. The free electrons' damping isn't calculated, but taken as 0.1 eV. The transitions between bands are smeared by 0.1 eV, and their lifetimes, which would smooth peaks and dips, are left out.", "A reflectance is a flat surface's at normal incidence, and the colour is that of its mirror reflection in daylight. They and ε are means over polarisations. The film is free-standing and has that mean ε, and the sunlight is AM1.5G. The sphere is far smaller than the wavelength, and a value for a range is a mean over photon energy. The dip is the lowest clear local minimum from 390 to 750 nm, and its place is only rough.", "r²SCAN puts the filled d bands of Cu too high, so any transitions from them begin too low, in a true metal by some tenths of an eV.", "The lowest plasmon is taken as the first energy at which ε₁ rises through zero with an ε₂ under 2, or under 5 if that zero is sharp. The strongest peak of energy loss can lie far higher. Over 8 eV ε₁ often grazes zero, so the plasmon can be many eV wide, and another zero could have counted. Its energy hasn't been tested against measurement."], "values": {"unscreened_plasma_energy_of_free_electrons_eV": 4.92, "least_unscreened_plasma_energy_over_polarisations_eV": 3.46, "polarisation_of_plasmon_and_onset": "in the direction in which the crystal conducts best", "lowest_plasmon_eV": 14.44, "interband_onset_eV": null, "reflectance_percent": {"450 nm": 76, "550 nm": 71, "633 nm": 69, "650 nm": 69}, "permittivity_at_633_nm": {"ε1": -8.4, "ε2": 42}, "dip_in_reflectance": {"wavelength_nm": 740, "reflectance_percent": 68}, "interband_ε2": {"0.5 eV": 131, "0.75 eV": 94, "1 eV": 65, "1.25 eV": 41, "1.5 eV": 40, "2 eV": 41, "3 eV": 18, "5 eV": 5.2}, "plasmonic_quality_−ε1/ε2_at_633_nm": 0.2, "colour_CIELAB": {"L*": 88, "a*": 0, "b*": -3, "C*": 4}, "sunlight_absorbed_by_an_opaque_piece_percent": 28, "daylight_through_a_10_nm_film_percent": 9, "width_of_hyperbolic_range_eV": 0.0, "absorption_of_a_small_sphere_in_water_um2_per_um3": {"400 to 700 nm": 6.4, "700 to 1350 nm": 2.8}, "mean_interband_ε2_from_800_to_2500_nm": 70}, "structure": {"cell": {"a": 4.525, "b": 4.522, "c": 4.526, "beta": 119.68}, "sites": [["Cu", "2e", 0.0144, 0.25, 0.3356], ["Zn", "2e", 0.3414, 0.25, 0.994], ["Al", "2e", 0.6872, 0.25, 0.6698]], "relaxed_in": "r²SCAN", "starting_structure": "a calculated one from the Alexandria database"}, "ground_state": {"method": "r²SCAN", "program": "dft", "energy_above_hull_meV_per_atom": 68, "magnetic_order": "none"}, "notes_on_the_results": {"notes": ["The free electrons' plasma energy is 4.92 eV (5.9 along b, 5.1 nearly perpendicular to the ab plane and 3.5 at 4° from a). The plasmon is given for light polarised in the direction in which the crystal conducts best. With the transitions between bands, the lowest plasmon lies at 14.44 eV, where that polarisation's ε₁ rises through zero and ε₂, with the free electrons' part, is 0.76.", "For light polarised in the direction in which the crystal conducts best, the ε₂ of the transitions between bands is already over 1 at 0.3 eV, the lowest energy that is looked at, so no onset is given. A clear window, in which it stays under 1 just above the plasmon, is looked for only where the plasmon lies under 5 eV.", "At 633 nm, by axis, ε is −26 + 34i along b, −5.7 + 54i perpendicular to the ab plane and 6.0 + 38i along a. Depending on the polarisation, the reflectance runs from 61 to 76%, a contrast of 15 points.", "The absorption of a small sphere of it in water has no strong, clear peak between 0.5 and 5 eV, but rises to 87 μm² per μm³ by 5 eV. The sphere's plasmon needs ε₁ near −3.5 and a small ε₂.", "From 1.03 eV to 2.32 eV, ε₁ is negative for one polarisation and positive for another, and that is the widest of several such stretches. But to count as hyperbolic it has to be larger in size than ε₂ in both, and no such range is 0.05 eV wide. Within that stretch it comes nearest at 1.36 eV, where ε is −43 + 42i along b and 14 + 44i nearly perpendicular to the ab plane."]}, "run_times": {"this_property": ["r²SCAN single point with independent-particle optics (6 atoms, 720 k-points, 180-point k-mesh for the optics, 61 bands, k·p interpolation between the k-points): 40 s on 4 vCPUs (AMD EPYC)."]}}